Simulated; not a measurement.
{"material": "amorphous Ge₀.₈Sc₀.₂O₁.₉ on GaN", "family": "amorphous insulators on GaN and silicon carbide", "design": {"channel": "GaN", "host": "Ge", "guest": "Sc", "share": 0.2, "nitrogen": 0}, "what": "band alignment of amorphous Ge₀.₈Sc₀.₂O₁.₉ on GaN(0001)", "method": "The line-up is the mean of 10 stacks in r²SCAN, and the insulator's edges are the median of 6 vibrating cells in dielectric-dependent PBE0. All were quenched with the learned potential PET-MAD. The channel's edges are HSE06's, with spin–orbit coupling. The code is our DFT code, but for the channel's lattice and spin–orbit shift and the permittivity, which are VASP's. The interfaces are abrupt, with no interlayer. A stack has a gap if r²SCAN gives it over 0.3 eV at its one k-point. The others are averaged in, and the barriers are unsound if they are the majority. The optical permittivity is from r²SCAN in VASP.", "check_against_measurements": {"summary": "Barriers for holes were compared with 18 photoemission values from three groups, mostly of simple oxides on GaN. A change of insulator within one group's values was 0.63 eV off, against 1.03 eV for predicting no change, but among the metal oxides alone it was hardly better than predicting no change. Barriers for electrons failed the same check (1.6 eV off, no better than no change), and oxynitrides, the interface's own dipole and the other properties are unchecked.", "properties": {"barrier for holes": {"bar": "missed, with an error in a change of 0.63 eV, where 0.5 was allowed and predicting no change gives 1.03", "least_change_taken_as_resolved": "0.65 eV"}}, "failed": {"barrier for electrons": "an error in a change of 1.63 eV, against a bar of 0.50 and 1.60 for predicting no change"}}, "known_limit": "Against 12 measured cases on GaN and SiC, ten of this method's conduction edges were within about 0.8 eV, as often high as low. MgO's was about 3 eV too low, and that of an oxide of Al and Ti 1.5 eV too high. So a change in the barrier for electrons between insulators was no better than predicting none.", "caveats": ["By our own rule, a cell is partly crystallised if its cations' strongest Bragg peak is over half a perfect crystal's. Glassy ones have 0.15 to 0.4 of it, and some lie between.", "The hybrid's gaps of these glasses can miss those of real films by about 2 eV either way. Silica's is 9.9 eV against a measured 8.9 (Afanas'ev and Stesmans, 2000), and MgO's barriers on GaN are 2.3 eV for holes and 0.1 for electrons, against a measured 1.2 and 2.8 (Supardan and colleagues, 2019)."], "percent_of_stacks_with_a_gap": 100.0, "channel_gap_ev": 3.154, "values": {"electron_barrier_ev": 1.082, "hole_barrier_ev": 2.045, "insulator_gap_ev": 6.281, "density_g_cm3": 3.563, "optical_permittivity": 2.788}, "standard_errors_of_sampling": {"electron_barrier_ev": 0.102, "hole_barrier_ev": 0.113, "insulator_gap_ev": 0.058, "density_g_cm3": 0.061, "optical_permittivity": 0.039}, "partly_crystallised_but_counted_with_the_rest": {"stacks": "0 of 10", "cells_of_the_glass": "0 of 6"}, "definitions": "The barrier for holes is the channel's valence edge less the insulator's, and that for electrons is the insulator's conduction edge less the channel's. By our own rule, the glass's valence edge passes over one filled level for every 20 anions, which in oxides usually puts it 0.2 to 0.7 eV under the highest, and with nitrogen can put it further. Its conduction edge passes over up to as many empty levels that are spread over fewer than ten atoms.", "run_times": ["r²SCAN and HSE06 on the channel's crystal in our DFT code (4 atoms): 11 s on 16 vCPUs (Intel Xeon).", "melt, quench and vibrations of the glass with PET-MAD, 6 runs (116 atoms): 2,376 to 3,223 s each on 4 vCPUs (AMD EPYC).", "r²SCAN relaxation of the glass in our DFT code, 6 runs (116 atoms): 226 to 711 s each on 16 vCPUs (AMD EPYC, Intel Xeon).", "levels of the glass in our DFT code, once with HSE06 and twice with dielectric-dependent PBE0, 6 runs (116 atoms): 438 to 780 s each on 16 vCPUs (AMD EPYC).", "melt and quench of the insulator on the channel with PET-MAD, 10 runs (293 atoms): 1,274 to 1,779 s each on 16 vCPUs (AMD EPYC).", "r²SCAN relaxation of the stack in our DFT code, 10 runs (383 atoms): 318 to 1,146 s each on 16 vCPUs (AMD EPYC)."]}